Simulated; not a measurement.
{"formula": "UCoGe", "space_group": "P6_3/mmc", "property": "optical response and colour of a metal", "method": {"name": "r²SCAN", "program": "dft", "known_error": "In our tests on 21 metals, its reflectance near 633 nm missed the measured one by 4 percentage points in the median, but by 19 to 28 in copper, TiN and AuAl₂, and in an earlier test by 38 in VN."}, "notes": ["The spectrum is that of independent particles, without local fields or spin–orbit coupling. The free electrons' damping isn't calculated, but taken as 0.1 eV. The transitions between bands are smeared by 0.1 eV, and their lifetimes, which would smooth peaks and dips, are left out.", "A reflectance is a flat surface's at normal incidence, and the colour is that of its mirror reflection in daylight. They and ε are means over polarisations. The film is free-standing and has that mean ε, and the sunlight is AM1.5G. The sphere is far smaller than the wavelength, and a value for a range is a mean over photon energy.", "These are the figures of the magnetic order that is given, and can change much with that order. The plasma energy and colour can be far off if the moments are false. Correlation, which makes the electrons of a narrow f band heavier, is left out, so the real plasma energies are probably lower. r²SCAN misplaces the f levels of uranium, so the transitions from or to them are unreliable.", "The lowest plasmon is taken as the first energy at which ε₁ rises through zero with an ε₂ under 2, or under 5 if that zero is sharp. The strongest peak of energy loss can lie far higher. Over 8 eV ε₁ often grazes zero, so the plasmon can be many eV wide, and another zero could have counted. Its energy hasn't been tested against measurement.", "The remaining notes are on the crystal's structure and ground state.", "A real form can lie above another if it is made at high pressure or temperature. DFT can also misrank two forms, as r²SCAN puts rutile above anatase, and hcp Co above bcc.", "r²SCAN puts the magnetic metals Cr, Fe and Co too low in energy beside many of their compounds, so one that has been made can seem unstable, most of all where that element is among its competing phases.", "A partly filled 5f shell has several states in r²SCAN, and a calculation can end in one that is up to 0.1 eV per atom above the lowest, with another gap and another ranking of the magnetic orders. In our tests, r²SCAN's volumes for metals with moments on uranium ran from 4% too small to 7% too large.", "DFT can miss strong correlation in the 5f bands of uranium, so the real states at the Fermi level may be quite different.", "r²SCAN can give a metal moments that are too large, or that the real one lacks, and can choose the wrong order."], "caution": "The crystal's structure or ground state is in some doubt; see the notes after the results.", "values": {"unscreened_plasma_energy_of_free_electrons_eV": 1.31, "least_unscreened_plasma_energy_over_polarisations_eV": 1.25, "polarisation_of_plasmon_and_onset": "none, as they are those of the mean ε", "lowest_plasmon_eV": 15.97, "interband_onset_eV": null, "reflectance_percent": {"450 nm": 50, "550 nm": 54, "633 nm": 55, "650 nm": 55}, "permittivity_at_633_nm": {"ε1": 8.0, "ε2": 28}, "interband_ε2": {"0.5 eV": 19, "0.75 eV": 20, "1 eV": 34, "1.25 eV": 34, "1.5 eV": 27, "2 eV": 28, "3 eV": 16, "5 eV": 9.6}, "colour_CIELAB": {"L*": 79, "a*": 0, "b*": 3, "C*": 3}, "sunlight_absorbed_by_an_opaque_piece_percent": 46, "daylight_through_a_10_nm_film_percent": 19, "width_of_hyperbolic_range_eV": 0.0, "absorption_of_a_small_sphere_in_water_um2_per_um3": {"400 to 700 nm": 12, "700 to 1350 nm": 3.4}, "mean_interband_ε2_from_800_to_2500_nm": 28}, "structure": {"cell": {"a": 4.222, "c": 6.988}, "sites": [["U", "2a", 0, 0, 0], ["Co", "2c", "1/3", "2/3", 0.25], ["Ge", "2d", "1/3", "2/3", 0.75]], "relaxed_in": "r²SCAN", "starting_structure": "a calculated one from the Materials Project"}, "ground_state": {"method": "r²SCAN", "program": "dft", "energy_above_hull_meV_per_atom": 12, "magnetic_order": "ferrimagnetic"}, "notes_on_the_results": {"notes": ["The free electrons' plasma energy is 1.31 eV (1.3 across c and 1.2 along c). The mean ε₁ first rises through zero at 0.14 eV, but with an ε₂ of 76 that is too damped to count as a plasmon. The lowest zero that is sharp, or has little loss, is the plasmon at 15.97 eV.", "Up to 8 eV, the mean ε₂ of the transitions between bands has a local peak of 37 at 1.1 eV. It is already over 1 at 0.3 eV, the lowest energy that is looked at, so no onset is given. A clear window, in which it stays under 1 just above the plasmon, is looked for only where the plasmon lies under 5 eV.", "At 633 nm, depending on the polarisation, it reflects 57% across c and 51% along c, a contrast of 6 points.", "The absorption of a small sphere of it in water has no strong, clear peak between 0.5 and 5 eV, but rises to 43 μm² per μm³ by 5 eV. The sphere's plasmon needs ε₁ near −3.5 and a small ε₂.", "From 5.15 eV to 5.94 eV, ε₁ is negative for one polarisation and positive for another, and that is the widest of several such stretches. But to count as hyperbolic it has to be larger in size than ε₂ in both, and no such range is 0.05 eV wide. Within that stretch it comes nearest at 5.32 eV, where ε is 1.8 + 9.7i across c and −0.98 + 9.6i along c.", "The remaining notes are on the crystal's structure and ground state.", "The crystal lies 12 meV per atom above another structure of this formula, one from the Materials Project in space group Pnma.", "The ground state's moments on uranium are the spins alone, without the orbital moments that spin–orbit coupling brings. The real moments on uranium, and their order, may be quite different, and in many such metals they vanish."]}, "run_times": {"this_property": ["r²SCAN single point with independent-particle optics (6 atoms, 1,008 k-points, 67 empty bands, k·p interpolation between the k-points, spin-polarised): 29 min on 4 vCPUs (AMD EPYC)."]}}